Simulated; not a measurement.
{"material": "amorphous Al₀.₅Y₀.₅O₁.₂₉N₀.₁₄ on Ge", "family": "amorphous insulators on silicon, germanium and other cubic channels", "design": {"channel": "Ge", "host": "Al", "guest": "Y", "share": 0.5, "nitrogen": 0.1}, "what": "one cell of amorphous Al₀.₅Y₀.₅O₁.₂₉N₀.₁₄", "formula": "Al23Y23N6O60", "method": "Quenched from the melt with the learned potential PET-MAD, which also gave the vibrations, and relaxed with its cell in r²SCAN (our DFT code). The gap with vibrations is from one snapshot, so its difference from the gap at rest is noisy. A gap is at Γ. It passes over one filled level for every 20 anions, and up to as many empty ones that are spread over fewer than ten atoms. The optical permittivity is from r²SCAN in VASP.", "check_against_measurements": {"summary": "This method failed its check, against internal photoemission from one group on 12 channels and photoemission from seven groups on silicon. Between channels, a change in the insulator's conduction edge over the channel's valence edge was 0.68 eV off (root mean square), where 0.5 was allowed and predicting no change gives 0.70. A change of insulator was 0.69 eV off for electrons, against 0.64, and 0.87 for holes, against 0.92. Without silica, both were about twice as far off as predicting no change. Against internal photoemission, the conduction edges of insulators other than silica lay 0.5 eV too low on silicon, on average, and 0.5 eV too high on germanium. Barriers for holes were 0.7 eV too high on average, and Al₂O₃'s and HfO₂'s on silicon 0.9 to 2.3 eV too high. Nine of the alloy channels weren't compared, SiGe among them. The channel's gap, which the barrier for electrons subtracts, is unchecked, as are the density, the permittivity and the bonds.", "properties": {}}, "caveats": ["By our own rule, a cell is partly crystallised if its cations' strongest Bragg peak is over half a perfect crystal's. Glassy ones have 0.15 to 0.4 of it, and some lie between.", "The hybrid's gaps of these glasses can miss those of real films by about 2 eV either way. Silica's is 9.9 eV against a measured 8.9 (Afanas'ev and Stesmans, 2000)."], "quench_ps": 13.8, "partly_crystallised": false, "density_g_cm3": 4.112, "optical_permittivity_zz": 3.432, "gap_ev": {"r2scan": 3.583, "hse06": 4.473, "dielectric_dependent_pbe0": 5.551, "dielectric_dependent_pbe0_with_vibrations": 5.512}, "cations": {"Al": {"anions_around": 4.174, "median_bond_angstrom": 1.793}, "Y": {"anions_around": 6.565, "median_bond_angstrom": 2.318}}, "largest_force_left_ev_angstrom": 0.019, "structure_from_learned_potential": {"lattice_angstrom": [[11.454, 0.0, 0.0], [0.0, 11.454, 0.0], [0.0, 0.0, 11.454]], "sites_fractional": [["Al", 0.0114, 0.2343, 0.1439], ["O", 0.879, 0.9749, 0.5268], ["Y", 0.4617, 0.7769, 0.9459], ["O", 0.3518, 0.374, 0.7275], ["Y", 0.6633, 0.1988, 0.4241], ["Al", 0.3415, 0.1802, 0.394], ["Al", 0.6065, 0.5882, 0.0598], ["O", 0.6933, 0.5264, 0.1698], ["O", 0.6329, 0.4188, 0.724], ["N", 0.9133, 0.6027, 0.6238], ["O", 0.6786, 0.9798, 0.3829], ["Al", 0.1195, 0.04, 0.3282], ["Y", 0.7468, 0.3448, 0.0859], ["O", 0.8356, 0.3909, 0.8414], ["O", 0.0678, 0.7978, 0.9891], ["O", 0.0804, 0.0871, 0.4667], ["O", 0.3212, 0.8119, 0.0868], ["Y", 0.44, 0.7071, 0.2464], ["O", 0.3534, 0.766, 0.6217], ["Al", 0.319, 0.6969, 0.76], ["O", 0.8519, 0.1892, 0.3916], ["O", 0.1697, 0.483, 0.2446], ["Al", 0.1286, 0.7488, 0.2957], ["Al", 0.6241, 0.4626, 0.2915], ["O", 0.6428, 0.1546, 0.6164], ["O", 0.0376, 0.1009, 0.2135], ["O", 0.9413, 0.1795, 0.6284], ["O", 0.1562, 0.0888, 0.7617], ["O", 0.6701, 0.3201, 0.2675], ["O", 0.0685, 0.7125, 0.4342], ["Y", 0.7561, 0.8136, 0.9127], ["Y", 0.4698, 0.4591, 0.8577], ["O", 0.5873, 0.9131, 0.9081], ["O", 0.4535, 0.592, 0.0735], ["O", 0.4978, 0.1707, 0.8211], ["Al", 0.654, 0.6789, 0.4398], ["Al", 0.5056, 0.1927, 0.9733], ["Y", 0.602, 0.0066, 0.7446], ["Y", 0.2361, 0.6616, 0.5129], ["O", 0.8701, 0.8259, 0.751], ["N", 0.2898, 0.8269, 0.8472], ["O", 0.2753, 0.7232, 0.3336], ["Y", 0.3305, 0.9874, 0.163], ["Al", 0.8061, 0.8941, 0.419], ["O", 0.5127, 0.7403, 0.4708], ["O", 0.6433, 0.7295, 0.2843], ["Al", 0.0192, 0.5034, 0.2209], ["Al", 0.2092, 0.8496, 0.9792], ["Y", 0.7789, 0.2544, 0.711], ["Y", 0.6667, 0.9046, 0.1918], ["O", 0.4808, 0.904, 0.2507], ["Al", 0.1985, 0.4003, 0.3729], ["N", 0.796, 0.7469, 0.4741], ["O", 0.0325, 0.583, 0.9042], ["Y", 0.4559, 0.2285, 0.6405], ["Al", 0.6475, 0.4583, 0.5647], ["Al", 0.2302, 0.4529, 0.7841], ["O", 0.8012, 0.9764, 0.0468], ["Al", 0.9304, 0.6541, 0.477], ["O", 0.2704, 0.0629, 0.3254], ["O", 0.4419, 0.0073, 0.6306], ["O", 0.7508, 0.6488, 0.8055], ["O", 0.6492, 0.4859, 0.9531], ["O", 0.8667, 0.7443, 0.0559], ["O", 0.0475, 0.6727, 0.1884], ["O", 0.1001, 0.8539, 0.6651], ["O", 0.8503, 0.8715, 0.2672], ["O", 0.687, 0.5254, 0.4131], ["N", 0.8956, 0.2278, 0.0316], ["O", 0.7941, 0.0813, 0.8199], ["O", 0.1748, 0.9964, 0.0266], ["O", 0.9336, 0.5164, 0.0911], ["O", 0.1379, 0.2834, 0.0537], ["O", 0.0876, 0.3575, 0.4705], ["Y", 0.8207, 0.6702, 0.2269], ["O", 0.7581, 0.3497, 0.5424], ["Y", 0.1313, 0.2379, 0.6212], ["Y", 0.0226, 0.6907, 0.7491], ["Y", 0.2674, 0.9419, 0.6913], ["O", 0.6563, 0.1845, 0.0136], ["O", 0.4573, 0.3337, 0.0149], ["Y", 0.2207, 0.1547, 0.9357], ["Y", 0.3181, 0.4202, 0.1134], ["O", 0.927, 0.5532, 0.3459], ["O", 0.2095, 0.5945, 0.7129], ["O", 0.4851, 0.1295, 0.4119], ["O", 0.2961, 0.1979, 0.5416], ["O", 0.2913, 0.4912, 0.4661], ["O", 0.6306, 0.7396, 0.0533], ["O", 0.524, 0.374, 0.5031], ["Al", 0.7303, 0.5, 0.82], ["Al", 0.7931, 0.1143, 0.9746], ["O", 0.4778, 0.5096, 0.2962], ["O", 0.9758, 0.3503, 0.241], ["Y", 0.9044, 0.3744, 0.4227], ["N", 0.4679, 0.6493, 0.7896], ["Al", 0.4135, 0.4202, 0.4046], ["O", 0.6331, 0.8294, 0.664], ["Al", 0.9978, 0.6611, 0.0327], ["Al", 0.5229, 0.7176, 0.6433], ["Y", 0.002, 0.3967, 0.932], ["Al", 0.9324, 0.1109, 0.4878], ["N", 0.3251, 0.3164, 0.3162], ["O", 0.1153, 0.3511, 0.7813], ["O", 0.2787, 0.4762, 0.9286], ["O", 0.1137, 0.8975, 0.2668], ["Al", 0.7782, 0.7077, 0.6536], ["Y", 0.9791, 0.9258, 0.1209], ["O", 0.3892, 0.1076, 0.031], ["Y", 0.9639, 0.9813, 0.7037], ["Y", 0.505, 0.9406, 0.4556], ["O", 0.6401, 0.6146, 0.5989]]}, "structure_after_r2scan": {"lattice_angstrom": [[11.675, 0.155, 0.042], [0.155, 11.261, -0.129], [0.042, -0.129, 11.397]], "sites_fractional": [["Al", 0.9722, 0.2226, 0.148], ["O", 0.8922, 0.9714, 0.5052], ["Y", 0.463, 0.7835, 0.9741], ["O", 0.3384, 0.3737, 0.7462], ["Y", 0.6593, 0.1988, 0.4223], ["Al", 0.3433, 0.1854, 0.3922], ["Al", 0.6139, 0.588, 0.0606], ["O", 0.6932, 0.5139, 0.1688], ["O", 0.6201, 0.4217, 0.7214], ["N", 0.9472, 0.6003, 0.6031], ["O", 0.6869, 0.9839, 0.3729], ["Al", 0.1157, 0.0508, 0.3219], ["Y", 0.6901, 0.3258, 0.0886], ["O", 0.8333, 0.3921, 0.8155], ["O", 0.08, 0.7768, 0.9384], ["O", 0.0799, 0.0915, 0.4666], ["O", 0.2967, 0.8061, 0.0836], ["Y", 0.4544, 0.7266, 0.2698], ["O", 0.373, 0.7534, 0.6281], ["Al", 0.3339, 0.6944, 0.7705], ["O", 0.8464, 0.2012, 0.3961], ["O", 0.1641, 0.4845, 0.2507], ["Al", 0.1446, 0.7552, 0.2825], ["Al", 0.6235, 0.4699, 0.2979], ["O", 0.6354, 0.135, 0.6114], ["O", 0.0096, 0.0901, 0.218], ["O", 0.9372, 0.1745, 0.6296], ["O", 0.1438, 0.0733, 0.7472], ["O", 0.6436, 0.3181, 0.2745], ["O", 0.0705, 0.7252, 0.414], ["Y", 0.7646, 0.8113, 0.9014], ["Y", 0.4682, 0.4464, 0.8666], ["O", 0.5939, 0.9079, 0.9262], ["O", 0.4677, 0.6067, 0.0904], ["O", 0.5098, 0.2085, 0.8366], ["Al", 0.6569, 0.6867, 0.4401], ["Al", 0.4907, 0.1928, 0.9897], ["Y", 0.5865, 0.0234, 0.7803], ["Y", 0.2264, 0.68, 0.52], ["O", 0.8896, 0.8196, 0.7394], ["N", 0.3101, 0.8386, 0.8481], ["O", 0.2822, 0.7276, 0.3408], ["Y", 0.3141, 0.9885, 0.1522], ["Al", 0.81, 0.8897, 0.4058], ["O", 0.5237, 0.7793, 0.4421], ["O", 0.659, 0.7246, 0.28], ["Al", 0.0183, 0.4829, 0.2218], ["Al", 0.2071, 0.8469, 0.9656], ["Y", 0.7697, 0.2423, 0.707], ["Y", 0.6683, 0.9105, 0.1777], ["O", 0.4843, 0.8968, 0.1774], ["Al", 0.1978, 0.4059, 0.3817], ["N", 0.7974, 0.7495, 0.4865], ["O", 0.0675, 0.5465, 0.8966], ["Y", 0.4458, 0.2383, 0.6458], ["Al", 0.6345, 0.4606, 0.5649], ["Al", 0.2158, 0.4544, 0.8246], ["O", 0.8116, 0.9628, 0.0413], ["Al", 0.9417, 0.663, 0.4575], ["O", 0.2597, 0.0888, 0.3082], ["O", 0.4307, 0.0362, 0.6611], ["O", 0.7544, 0.6445, 0.7753], ["O", 0.6521, 0.4853, 0.9482], ["O", 0.8887, 0.7303, 0.0214], ["O", 0.0639, 0.7065, 0.1623], ["O", 0.126, 0.8272, 0.6453], ["O", 0.8561, 0.8538, 0.2577], ["O", 0.6962, 0.5236, 0.4173], ["N", 0.8533, 0.2294, 0.0404], ["O", 0.7677, 0.0816, 0.8275], ["O", 0.1569, 0.9911, 0.0174], ["O", 0.9564, 0.519, 0.0876], ["O", 0.0865, 0.2582, 0.0474], ["O", 0.0824, 0.3614, 0.4709], ["Y", 0.825, 0.6644, 0.1907], ["O", 0.7467, 0.3485, 0.5463], ["Y", 0.1272, 0.2416, 0.6214], ["Y", 0.0456, 0.6792, 0.7545], ["Y", 0.278, 0.9387, 0.6914], ["O", 0.6289, 0.1394, 0.0381], ["O", 0.4892, 0.3406, 0.0486], ["Y", 0.1928, 0.1596, 0.9273], ["Y", 0.3463, 0.4446, 0.1437], ["O", 0.9276, 0.5624, 0.3307], ["O", 0.2237, 0.594, 0.7364], ["O", 0.4799, 0.1216, 0.4181], ["O", 0.2915, 0.2099, 0.5394], ["O", 0.2836, 0.5017, 0.4756], ["O", 0.6651, 0.7297, 0.0492], ["O", 0.5162, 0.3755, 0.5083], ["Al", 0.7216, 0.4985, 0.8103], ["Al", 0.7749, 0.1022, 0.9825], ["O", 0.4789, 0.5212, 0.3102], ["O", 0.9624, 0.3438, 0.2495], ["Y", 0.8948, 0.3911, 0.4338], ["N", 0.4774, 0.6464, 0.8147], ["Al", 0.4093, 0.4322, 0.4155], ["O", 0.6029, 0.8542, 0.6727], ["Al", 0.0249, 0.6495, 0.0182], ["Al", 0.5283, 0.7185, 0.6752], ["Y", 0.9764, 0.3787, 0.9361], ["Al", 0.9318, 0.1165, 0.4812], ["N", 0.3307, 0.3287, 0.321], ["O", 0.1224, 0.3272, 0.8078], ["O", 0.2916, 0.4617, 0.9605], ["O", 0.1331, 0.9079, 0.2587], ["Al", 0.8226, 0.7027, 0.6453], ["Y", 0.9878, 0.9069, 0.1177], ["O", 0.3612, 0.1234, 0.0193], ["Y", 0.9884, 0.966, 0.6727], ["Y", 0.5434, 0.9574, 0.5091], ["O", 0.6063, 0.6184, 0.5828]]}, "run_times": ["r²SCAN and HSE06 on the channel's crystal in our DFT code (8 atoms): 44 s on 16 vCPUs (Intel Xeon).", "melt, quench and vibrations of the glass with PET-MAD, 6 runs (112 atoms): 2,210 to 2,856 s each on 4 vCPUs (AMD EPYC).", "r²SCAN relaxation of the glass in our DFT code, 6 runs (112 atoms): 178 to 834 s each on 16 vCPUs (AMD EPYC, Intel Xeon).", "levels of the glass in our DFT code, once with HSE06 and twice with dielectric-dependent PBE0, 6 runs (112 atoms): 197 to 397 s each on 16 vCPUs (AMD EPYC, Intel Xeon).", "melt and quench of the insulator on the channel with PET-MAD, 10 runs (239 atoms): 533 to 1,146 s each on 16 vCPUs (AMD EPYC, Intel Xeon).", "r²SCAN relaxation of the stack in our DFT code, 10 runs (239 atoms): 267 to 587 s each on 16 vCPUs (AMD EPYC, Intel Xeon)."]}